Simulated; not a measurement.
{"formula": "Sc2HfGa6", "space_group": "P6/mmm", "property": "plasma frequency and Fermi velocity", "method": {"name": "r²SCAN", "program": "The DFT code and BoltzTraP2 26.3.1", "known_error": "In our tests on 28 metals, its plasma frequencies missed the measured ones by 13% in the median and were mostly too high, most of all in the magnets Fe and FeSn, at 1.7 and 2.6 times the measured."}, "notes": ["BoltzTraP2 interpolated the bands from 1820 irreducible k-points. The sums over the Fermi surface are at 300 K, without spin–orbit coupling. The plasma frequency is Drude's, unscreened. All electrons are taken to have one mean free path λ, which isn't calculated. Correlations that make electrons heavier are left out."], "values": {"plasma_frequency_eV": 4.73, "rms_fermi_velocity_1e5_m_per_s": 7.23, "resistivity_times_mean_free_path_1e-16_ohm_m2": 16.3, "lowest_plasma_frequency_eV": 3.78, "highest_plasma_frequency_eV": 6.21, "resistivity_times_mean_free_path_along_best_axis_1e-16_ohm_m2": 9.93, "resistivity_times_mean_free_path_along_worst_axis_1e-16_ohm_m2": 24.1}, "structure": {"cell": {"a": 7.397, "c": 3.275}, "sites": [["Sc", "2c", "1/3", "2/3", 0], ["Hf", "1a", 0, 0, 0], ["Ga", "6k", 0.3335, 0, 0.5]], "relaxed_in": "r²SCAN", "starting_structure": "a calculated one from the Alexandria database"}, "ground_state": {"method": "r²SCAN", "program": "dft", "energy_above_hull_meV_per_atom": 47, "magnetic_order": "none"}, "notes_on_the_results": {"notes": ["The plasma frequency is 3.78 eV in the ab plane and 6.21 along c, with a root mean square of 4.73. On their own k-mesh, these sums have 0.28 states per eV and atom at the Fermi level.", "The resistivity times λ is 24.1 × 10⁻¹⁶ Ω m² in the ab plane and 9.93 along c, with a harmonic mean of 16.3."]}, "run_times": {"this_property": ["r²SCAN single point with band energies, 2 runs (9 atoms, 324 k-points): 19 s (bands at 64 k-points) and 24 s (bands at 132 k-points) on 4 vCPUs (AMD EPYC).", "r²SCAN single point with band energies, 7 runs (9 atoms, 324 k-points): from 10 s (bands at 320 k-points) to 33 s (bands at 1,820 k-points) on 16 vCPUs (AMD EPYC), summing to 1.7 min.", "BoltzTraP2, band interpolation and Boltzmann transport, 5 runs (9 atoms, 7 bands): from 6 s (132 irreducible k-points) to 38 s (1,820 irreducible k-points) on 4 vCPUs (AMD EPYC), summing to 70 s.", "Together these used 34 vCPU-minutes."]}}